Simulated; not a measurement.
{"formula": "Ta2NbMo", "space_group": "P4/mmm", "property": "optical response and colour of a metal", "method": {"name": "r²SCAN", "program": "dft", "known_error": "In our tests on 21 metals, its reflectance near 633 nm missed the measured one by 4 percentage points in the median, but by 19 to 28 in copper, TiN and AuAl₂, and in an earlier test by 38 in VN."}, "notes": ["The spectrum is that of independent particles, without local fields or spin–orbit coupling. The free electrons' damping isn't calculated, but taken as 0.1 eV. The transitions between bands are smeared by 0.1 eV, and their lifetimes, which would smooth peaks and dips, are left out.", "A reflectance is a flat surface's at normal incidence, and the colour is that of its mirror reflection in daylight. They and ε are means over polarisations. The film is free-standing and has that mean ε, and the sunlight is AM1.5G. The sphere is far smaller than the wavelength, and a value for a range is a mean over photon energy.", "The lowest plasmon is taken as the first energy at which ε₁ rises through zero with an ε₂ under 2, or under 5 if that zero is sharp. The strongest peak of energy loss can lie far higher. Over 8 eV ε₁ often grazes zero, so the plasmon can be many eV wide, and another zero could have counted. Its energy hasn't been tested against measurement."], "structure": {"cell": {"a": 3.244, "c": 6.584}, "sites": [["Ta", "2g", 0, 0, 0.2602], ["Nb", "1c", 0.5, 0.5, 0], ["Mo", "1d", 0.5, 0.5, 0.5]], "relaxed_in": "r²SCAN", "starting_structure": "a calculated one from the Alexandria database"}, "values": {"unscreened_plasma_energy_of_free_electrons_eV": 7.91, "least_unscreened_plasma_energy_over_polarisations_eV": 7.65, "polarisation_of_plasmon_and_onset": "none, as they are those of the mean ε", "lowest_plasmon_eV": 11.41, "interband_onset_eV": null, "reflectance_percent": {"450 nm": 51, "550 nm": 50, "633 nm": 55, "650 nm": 56}, "permittivity_at_633_nm": {"ε1": -2.8, "ε2": 17}, "interband_ε2": {"0.5 eV": 31, "0.75 eV": 22, "1 eV": 22, "1.25 eV": 16, "1.5 eV": 17, "2 eV": 17, "3 eV": 20, "5 eV": 20}, "plasmonic_quality_−ε1/ε2_at_633_nm": 0.16, "colour_CIELAB": {"L*": 77, "a*": 4, "b*": 0, "C*": 4}, "sunlight_absorbed_by_an_opaque_piece_percent": 34, "daylight_through_a_10_nm_film_percent": 25, "width_of_hyperbolic_range_eV": 0.0, "absorption_of_a_small_sphere_in_water_um2_per_um3": {"400 to 700 nm": 13, "700 to 1350 nm": 4.8}, "mean_interband_ε2_from_800_to_2500_nm": 21}, "ground_state": {"method": "r²SCAN", "program": "dft", "energy_above_hull_meV_per_atom": 25, "magnetic_order": "none"}, "notes_on_the_results": {"notes": ["The free electrons' plasma energy is 7.91 eV (8.0 across c and 7.6 along c). The mean ε₁ first rises through zero at 2.16 eV, but with an ε₂ of 17 that is too damped to count as a plasmon. The lowest zero that is sharp, or has little loss, is the plasmon at 11.41 eV.", "Up to 8 eV, the mean ε₂ of the transitions between bands has local peaks of 20 at 2.9 eV and 20 at 4.9 eV. It is already over 1 at 0.3 eV, the lowest energy that is looked at, so no onset is given. A clear window, in which it stays under 1 just above the plasmon, is looked for only where the plasmon lies under 5 eV.", "At 633 nm, depending on the polarisation, it reflects 56% across c and 53% along c, a contrast of 3 points.", "The absorption of a small sphere of it in water has no strong, clear peak between 0.5 and 5 eV, but rises to 27 μm² per μm³ by 5 eV. The sphere's plasmon needs ε₁ near −3.5 and a small ε₂.", "From 4.25 eV to 4.53 eV, ε₁ is negative for one polarisation and positive for another, and that is the widest of several such stretches. But to count as hyperbolic it has to be larger in size than ε₂ in both, and no such range is 0.05 eV wide. Within that stretch it comes nearest at 4.36 eV, where ε is −0.72 + 17i across c and 0.92 + 20i along c."]}, "run_times": {"this_property": ["r²SCAN single point with independent-particle optics (4 atoms, 968 k-points, 484-point k-mesh for the optics, 70 bands, k·p interpolation between the k-points): 36 s on 4 vCPUs (AMD EPYC)."]}}